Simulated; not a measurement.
{"material": "monolayer PbI₂ on Au(111)", "family": "contacts to monolayer semiconductors", "design": {"channel": "PbI2", "contact": "Au", "face": null}, "system": "monolayer PbI₂ on Au(111)", "channel": "PbI₂", "contact": "Au", "contact_structure": "fcc", "contact_face": "(111)", "method": "One unstrained sheet on a slab of the contact, relaxed in r²SCAN+rVV10 by our DFT code, with 0.1 eV of Gaussian smearing, from a structure that the learned potential PET-MAD had chosen and relaxed. The Fermi level and the electrostatic potential are from r²SCAN+rVV10 single points in our DFT code. The work of separation is from r²SCAN+rVV10 single points on the whole and its two parts, in our DFT code. The free sheet's HSE06 band edges, from our DFT code, with spin–orbit shifts from HSE06 runs with and without the coupling in our DFT code, are placed by the electrostatic potential at the sheet's innermost atoms. The values are the cells' weighted mean. The sheet can shift the work function even of this contact's underside, so that is taken from a single point on each bare slab, with the contact's atoms left in place, in r²SCAN+rVV10 in our DFT code. The change in the vacuum level is counted from that bare underside too, so it includes any change that the sheet makes by moving the contact's top atoms. The check against measurements used spin–orbit shifts from r²SCAN+rVV10 in VASP, and wasn't repeated with the shifts that are used here.", "check_against_measurements": {"summary": "Against published spectra of 18 monolayers on clean conductors (such as those of Bruix et al.), hole barriers were 0.20 eV off (root mean square, and 0.64 at worst), and the change from one channel to another 0.13 eV off, while three monolayer transistors' electron barriers (Xing et al. and Liu et al.) were 0.16 to 0.63 eV under the calculated ones. The change from one contact to another is much less sure: in those spectra it was 0.23 eV off, no better than predicting no change (0.20), and in devices, mostly of thicker flakes that were calculated as one sheet, it was 0.34 eV off against 0.42, a gain that rests on one laboratory's series, with only 5 of 14 large calculated changes measured at half their size or more. One more measured contact gave no result, as its relaxation didn't settle. A later comparison, with one spectrum each of MoSSe, WSSe, PtTe₂, phosphorene, arsenene and PbI₂ (such as that of Sakano et al.), was worse: their hole barriers were 0.38 eV off (0.73 for phosphorene), and a change of channel 0.41 eV, against 0.73 for predicting none. Beyond those, only the dichalcogenides of Mo and W, PtSe₂, InSe and GaSe were compared. The other properties, the metallic compounds and most of the other contacts weren't.", "properties": {"electron barrier": {"bar": "missed, with an error of 0.23 eV in a change of contact in spectra, against 0.20 for predicting no change, though it met the bar in devices and, over all the spectra, for a change of channel", "least_change_taken_as_resolved": "0.45 eV"}, "hole barrier": {"bar": "missed, with an error of 0.23 eV in a change of contact in spectra, against 0.20 for predicting no change, though it met the bar in devices and, over all the spectra, for a change of channel", "least_change_taken_as_resolved": "0.45 eV"}}, "failed": {"a barrier's change between two contacts, against spectra": "an error in a change of 0.23 eV, against a bar of 0.40 and 0.20 for predicting no change, though it beat that against devices"}}, "limits": "This is an ideal, clean and static contact to an undoped sheet, unlike a metal that is evaporated straight onto one. The free sheet's edges are moved rigidly, which leaves out the contact's screening of the gap and the mixing of their states. Barriers read from transistors can be far lower. Only pure Fe, Co and Ni have spin, and no charge density wave is looked for, though a contact's free top layer can relax into one. A thin slab's work function and the change in its vacuum level swing with its thickness, and the sheet can settle differently on each slab. Here the two slabs' changes are 0.03 eV apart (0.5% of the work function).", "definitions": "The electron barrier is the sheet's conduction edge less the Fermi level, and the hole barrier the Fermi level less its valence edge. The spacing is between the two facing planes of atoms. The work of separation parts the two without letting either relax.", "free_sheet": {"structure": "1T", "lattice_A": [4.556, 4.556], "ionisation_energy_eV": 6.732, "electron_affinity_eV": 4.278}, "values": {"electron_barrier_eV": 0.144, "hole_barrier_eV": 2.31, "work_function_of_slab_underside_eV": 5.193, "vacuum_level_change_on_adding_sheet_eV": -0.794, "rigid_work_of_separation_J_per_m2": 0.395, "spacing_between_outer_planes_A": 3.08}, "cells": [{"contact_thickness": "4 planes", "contact_strains": [0.0288, 0.0288], "area_A2": 53.92, "weight": 0.5, "values": {"electron_barrier_eV": 0.151, "hole_barrier_eV": 2.303, "work_function_of_slab_underside_eV": 5.183, "vacuum_level_change_on_adding_sheet_eV": -0.78, "rigid_work_of_separation_J_per_m2": 0.394, "spacing_between_outer_planes_A": 3.091}, "largest_force_eV_per_A": 0.035, "structure_from_learned_potential": {"cell_A": [[0.0, 7.891, 0.0], [-6.834, -3.945, 0.0], [0.0, 0.0, 27.814]], "symbols": ["I", "Pb", "I", "I", "Pb", "I", "I", "Pb", "I", "Au", "Au", "Au", "Au", "Au", "Au", "Au", "Au", "Au", "Au", "Au", "Au", "Au", "Au", "Au", "Au", "Au", "Au", "Au", "Au", "Au", "Au", "Au", "Au", "Au", "Au", "Au", "Au"], "positions_A": [[-9.705, 1.861, 20.812], [-9.738, 4.49, 18.929], [-7.435, 3.204, 16.995], [-5.193, 1.833, 20.814], [-5.18, 4.488, 18.953], [-2.937, 3.178, 16.995], [-7.47, 5.83, 20.81], [-7.46, 8.436, 18.898], [-5.163, 7.085, 16.997], [0.016, 0.042, 13.976], [-0.953, 2.828, 13.966], [-2.92, 0.564, 13.955], [-4.84, -1.719, 13.978], [-1.944, 5.621, 13.967], [-3.934, 3.368, 13.977], [-5.863, 1.137, 13.966], [-5.532, 2.818, 11.649], [-6.508, -2.254, 11.649], [-1.627, -0.564, 11.649], [-3.58, 5.073, 11.649], [-0.651, 4.509, 11.649], [-2.603, 2.254, 11.649], [-4.556, 0.0, 11.649], [-4.23, 1.691, 9.342], [-5.206, 4.509, 9.342], [-0.325, 6.2, 9.342], [-2.278, 3.945, 9.342], [-6.183, -0.564, 9.342], [-1.302, 1.127, 9.342], [-3.254, -1.127, 9.342], [-2.929, 0.564, 7.0], [-3.905, 3.382, 7.0], [-5.857, 1.127, 7.0], [-0.976, 2.818, 7.0], [-4.881, -1.691, 7.0], [0.0, 7.891, 7.0], [-1.952, 5.636, 7.0]]}, "structure_after_dft": {"cell_A": [[0.0, 7.891, 0.0], [-6.834, -3.945, 0.0], [0.0, 0.0, 27.814]], "symbols": ["I", "Pb", "I", "I", "Pb", "I", "I", "Pb", "I", "Au", "Au", "Au", "Au", "Au", "Au", "Au", "Au", "Au", "Au", "Au", "Au", "Au", "Au", "Au", "Au", "Au", "Au", "Au", "Au", "Au", "Au", "Au", "Au", "Au", "Au", "Au", "Au"], "positions_A": [[-9.712, 1.855, 20.802], [-9.735, 4.488, 18.913], [-7.445, 3.197, 17.003], [-5.192, 1.838, 20.802], [-5.178, 4.486, 18.93], [-2.926, 3.169, 17.001], [-7.465, 5.822, 20.801], [-7.458, 8.433, 18.894], [-5.163, 7.094, 17.003], [-0.004, 0.032, 13.922], [-0.961, 2.828, 13.907], [-2.93, 0.564, 13.895], [-4.857, -1.705, 13.922], [-1.956, 5.618, 13.907], [-3.934, 3.367, 13.921], [-5.874, 1.137, 13.907], [-5.532, 2.818, 11.616], [-6.508, -2.254, 11.616], [-1.627, -0.564, 11.616], [-3.58, 5.073, 11.616], [-0.651, 4.509, 11.616], [-2.603, 2.254, 11.616], [-4.556, 0.0, 11.616], [-4.23, 1.691, 9.35], [-5.206, 4.509, 9.35], [-0.325, 6.2, 9.35], [-2.278, 3.945, 9.35], [-6.183, -0.564, 9.35], [-1.302, 1.127, 9.35], [-3.254, -1.127, 9.35], [-2.929, 0.564, 7.061], [-3.905, 3.382, 7.061], [-5.857, 1.127, 7.061], [-0.976, 2.818, 7.061], [-4.881, -1.691, 7.061], [0.0, 7.891, 7.061], [-1.952, 5.636, 7.061]]}}, {"contact_thickness": "5 planes", "contact_strains": [0.0288, 0.0288], "area_A2": 53.92, "weight": 0.5, "values": {"electron_barrier_eV": 0.137, "hole_barrier_eV": 2.317, "work_function_of_slab_underside_eV": 5.203, "vacuum_level_change_on_adding_sheet_eV": -0.807, "rigid_work_of_separation_J_per_m2": 0.396, "spacing_between_outer_planes_A": 3.068}, "largest_force_eV_per_A": 0.004, "structure_from_learned_potential": {"cell_A": [[0.0, 7.891, 0.0], [-6.834, -3.945, 0.0], [0.0, 0.0, 30.142]], "symbols": ["I", "Pb", "I", "I", "Pb", "I", "I", "Pb", "I", "Au", "Au", "Au", "Au", "Au", "Au", "Au", "Au", "Au", "Au", "Au", "Au", "Au", "Au", "Au", "Au", "Au", "Au", "Au", "Au", "Au", "Au", "Au", "Au", "Au", "Au", "Au", "Au", "Au", "Au", "Au", "Au", "Au", "Au", "Au"], "positions_A": [[-9.7, 1.864, 23.139], [-9.73, 4.494, 21.258], [-7.43, 3.206, 19.327], [-5.184, 1.838, 23.142], [-5.173, 4.492, 21.281], [-2.929, 3.182, 19.328], [-7.462, 5.831, 23.137], [-7.452, 8.439, 21.23], [-5.157, 7.091, 19.329], [0.018, 0.038, 16.299], [-0.952, 2.827, 16.292], [-2.919, 0.562, 16.283], [-4.84, -1.72, 16.302], [-1.942, 5.62, 16.293], [-3.932, 3.367, 16.302], [-5.861, 1.136, 16.292], [-5.532, 2.818, 13.97], [-6.508, -2.254, 13.97], [-1.627, -0.564, 13.97], [-3.58, 5.073, 13.97], [-0.651, 4.509, 13.97], [-2.603, 2.254, 13.97], [-4.556, 0.0, 13.97], [-4.23, 1.691, 11.659], [-5.206, 4.509, 11.659], [-0.325, 6.2, 11.659], [-2.278, 3.945, 11.659], [-6.183, -0.564, 11.659], [-1.302, 1.127, 11.659], [-3.254, -1.127, 11.659], [-2.929, 0.564, 9.347], [-3.905, 3.382, 9.347], [-5.857, 1.127, 9.347], [-0.976, 2.818, 9.347], [-4.881, -1.691, 9.347], [0.0, 7.891, 9.347], [-1.952, 5.636, 9.347], [-1.627, -0.564, 7.0], [-2.603, 2.254, 7.0], [-4.556, 0.0, 7.0], [-6.508, -2.254, 7.0], [-3.58, 5.073, 7.0], [-5.532, 2.818, 7.0], [-0.651, 4.509, 7.0]]}, "structure_after_dft": {"cell_A": [[0.0, 7.891, 0.0], [-6.834, -3.945, 0.0], [0.0, 0.0, 30.142]], "symbols": ["I", "Pb", "I", "I", "Pb", "I", "I", "Pb", "I", "Au", "Au", "Au", "Au", "Au", "Au", "Au", "Au", "Au", "Au", "Au", "Au", "Au", "Au", "Au", "Au", "Au", "Au", "Au", "Au", "Au", "Au", "Au", "Au", "Au", "Au", "Au", "Au", "Au", "Au", "Au", "Au", "Au", "Au", "Au"], "positions_A": [[-9.705, 1.861, 23.093], [-9.727, 4.492, 21.201], [-7.436, 3.2, 19.296], [-5.183, 1.842, 23.093], [-5.171, 4.491, 21.223], [-2.92, 3.177, 19.295], [-7.46, 5.826, 23.093], [-7.45, 8.437, 21.187], [-5.158, 7.098, 19.296], [-0.001, 0.033, 16.24], [-0.955, 2.825, 16.222], [-2.928, 0.564, 16.211], [-4.853, -1.707, 16.24], [-1.957, 5.616, 16.221], [-3.933, 3.365, 16.238], [-5.871, 1.141, 16.221], [-5.532, 2.818, 13.931], [-6.508, -2.254, 13.931], [-1.627, -0.564, 13.931], [-3.58, 5.073, 13.931], [-0.651, 4.509, 13.931], [-2.603, 2.254, 13.931], [-4.556, 0.0, 13.931], [-4.23, 1.691, 11.656], [-5.206, 4.509, 11.656], [-0.325, 6.2, 11.656], [-2.278, 3.945, 11.656], [-6.183, -0.564, 11.656], [-1.302, 1.127, 11.656], [-3.254, -1.127, 11.656], [-2.929, 0.564, 9.381], [-3.905, 3.382, 9.381], [-5.857, 1.127, 9.381], [-0.976, 2.818, 9.381], [-4.881, -1.691, 9.381], [0.0, 7.891, 9.381], [-1.952, 5.636, 9.381], [-1.627, -0.564, 7.086], [-2.603, 2.254, 7.086], [-4.556, 0.0, 7.086], [-6.508, -2.254, 7.086], [-3.58, 5.073, 7.086], [-5.532, 2.818, 7.086], [-0.651, 4.509, 7.086]]}}], "run_times": ["starting structure from the learned potential PET-MAD, 2 runs (37 to 44 atoms): 22 to 23 s each on 16 vCPUs (AMD EPYC).", "r²SCAN+rVV10 relaxation in our DFT code, 2 runs (37 to 44 atoms): 85 to 299 s each on 16 vCPUs (AMD EPYC, Intel Xeon).", "r²SCAN+rVV10 single point in our DFT code, 2 runs (37 to 44 atoms): 124 to 150 s each on 16 vCPUs (AMD EPYC).", "r²SCAN+rVV10 single points on the whole and its two parts in our DFT code, 2 runs (37 to 44 atoms): 101 to 104 s each on 16 vCPUs (AMD EPYC).", "single point in r²SCAN+rVV10, in our DFT code, 2 runs (28 to 35 atoms): 51 to 89 s each on 8 vCPUs (AMD EPYC).", "HSE06 run on the free sheet of PbI₂ for its spin–orbit shifts, without the coupling, started from r²SCAN, in our DFT code (3 atoms): 760 s on 16 vCPUs (Intel Xeon).", "HSE06 run on the free sheet of PbI₂ for its spin–orbit shifts, with the coupling, started from r²SCAN, in our DFT code (3 atoms): 3,174 s on 16 vCPUs (Intel Xeon)."]}